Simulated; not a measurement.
{"formula": "ZnSe", "space_group": "P6_3mc", "property": "core-level binding energy in X-ray photoemission", "of": {"line": "Zn 2p3/2"}, "method": {"name": "HSE06 without the valence electrons' spin–orbit coupling, with a core electron taken out of one atom in a supercell of 48 atoms, and the valence electrons relaxed (ΔSCF)", "program": "dft", "known_error": "In our tests without moments, this calculation in HSE06 put 15 measured lines of elements past Ti too low by 0.4 to 2.8 eV, so only differences between one element's crystals should be set against measurements."}, "notes": ["The hole leaves the supercell charged. The DFT code adds 0.32 eV for its periodic images, with the electrons' permittivity of 6.3 to 6.4 that it gives in r²SCAN.", "Counted from the valence band's top, an energy tells as much of that top as of the atom's charge, and a spectrum that is counted from the Fermi level would lie higher.", "The energies are the calculation's own, with no measured line to set their scale. In the supercell, the DFT code's search for a lower state of the electrons was off. Satellites, vibrations and surfaces are left out.", "The remaining notes are on the crystal's structure and ground state.", "The gap in r²SCAN is typically 20 to 30% too narrow, by our tests."], "structure": {"cell": {"a": 4, "c": 6.57}, "sites": [["Zn", "2b", "1/3", "2/3", 0], ["Se", "2b", "1/3", "2/3", 0.374]], "relaxed_in": "r²SCAN", "starting_structure": "a measured one from the Crystallography Open Database"}, "values": {"binding_energy_from_the_valence_band_top_eV": 1018.24, "counted_from": "the valence band's top"}, "ground_state": {"method": "r²SCAN", "program": "dft", "energy_above_hull_meV_per_atom": 0, "magnetic_order": "none"}, "notes_on_the_results": {"notes": ["The same calculation in plain r²SCAN gives 1023.88 eV. Part of that difference is the core's own, and alike in all of the element's crystals."]}, "run_times": {"this_property": ["HSE06 single point (4 atoms, 144 k-points): 9 s on 16 vCPUs (AMD EPYC).", "r²SCAN DFPT permittivity and Born charges with their ground state (4 atoms, 245 k-points, 847-point k-mesh for the density and further k-points of its own for the field's response): 41 s on 4 vCPUs (AMD EPYC).", "pydefect, image-charge correction: 1 s on 4 vCPUs (Intel Xeon).", "HSE06 ΔSCF core-level binding energy from a ground state and a spin-polarised core-hole run (48 atoms, 9 k-points): 52 min on 32 vCPUs (AMD EPYC).", "r²SCAN single point (4 atoms, 108 k-points): 7 s on 4 vCPUs (AMD EPYC).", "r²SCAN ΔSCF core-level binding energy from a ground state and a spin-polarised core-hole run (48 atoms, 9 k-points): 2.3 min on 16 vCPUs (AMD EPYC).", "Together these used 29 vCPU-hours."]}}